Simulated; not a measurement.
{"formula": "Ca5Si3F", "space_group": "I4/mcm", "property": "band gap", "method": {"name": "HSE06, without phonons or spin–orbit coupling", "program": "dft", "known_error": "In our tests HSE06 left no gap in two magnets that are measured to have one of about 1 eV or more."}, "notes": ["The calculation keeps the crystal's symmetry, so it could miss a gap that needs orbitals or charges to order, or atoms to pair."], "caution": "The crystal's structure or ground state is in some doubt; see the notes after the results.", "structure": {"cell": {"a": 7.638, "c": 14.628}, "sites": [["Ca", "4c", 0, 0, 0], ["Ca", "16l", 0.1664, 0.6664, 0.1501], ["Si", "4a", 0, 0, 0.25], ["Si", "8h", 0.3893, 0.8893, 0], ["F", "4b", 0, 0.5, 0.25]], "relaxed_in": "r²SCAN", "starting_structure": "a calculated one from the Alexandria database"}, "values": {"band_gap_eV": 0.0, "sizes_of_the_largest_moments_within_atomic_spheres_μB": {"Si": 0.11}}, "ground_state": {"method": "r²SCAN", "program": "dft", "energy_above_hull_meV_per_atom": 6, "band_gap_eV": 0.0, "magnetic_order": "ferromagnetic"}, "notes_on_the_results": {"notes": ["It isn't counted as a half-metal in HSE06: the majority spin has a gap of 1.38 eV, but the Fermi level lies at or beyond its lower edge.", "The remaining notes are on the crystal's structure and ground state.", "DFT often gives a metal weak moments that the real one lacks, so this one's may not be real."]}, "run_times": {"this_property": ["HSE06 single point with band energies (18 atoms, 32 k-points, bands at 7 k-points, spin-polarised): 11 min on 16 vCPUs (Intel Xeon)."]}}